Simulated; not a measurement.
{"formula": "Ag2Nb(S2)(P2S6)", "space_group": "Pnma", "property": "a calculation that gave no result", "of": "relaxed structure and ground state", "method": {"name": "r²SCAN", "program": "ABINIT 10.8.3", "in_general": "The crystal is relaxed with density functional theory in ABINIT, a plane-wave PAW code, using r²SCAN, a meta-GGA functional, with spin. DFT starts from a learned potential's guess (PET-MAD or PET-OMat) where that lies near the starting structure, and from the starting structure too where the guess goes far. A few collinear magnetic orders are tried wherever a moment survives, and the relaxation keeps the starting symmetry unless such an order lowers it. All this is at 0 K, for perfectly ordered crystals, without zero-point energy, spin–orbit coupling, a Hubbard U or long-range dispersion forces. ABINIT's PAW files are the JTH set, which was made with PBE."}, "notes": ["Its times may leave out other runs that it had begun."], "structure": {"relaxed_in": null, "starting_structure": "a measured one from the Crystallography Open Database", "before_relaxation": {"space_group": "Pnma", "cell": {"a": 12.219, "b": 26.372, "c": 6.752}, "sites": [["Ag", "8d", 0.0848, 0.0546, 0.0133], ["Ag", "8d", 0.1493, 0.0437, 0.5078], ["Nb", "8d", 0.1325, 0.6956, 0.9667], ["P", "8d", 0.1068, 0.6064, 0.3074], ["P", "8d", 0.1576, 0.6071, 0.6257], ["S", "4c", 0.0351, 0.25, 0.0604], ["S", "4c", 0.2002, 0.25, 0.4996], ["S", "4c", 0.2977, 0.25, 0.7404], ["S", "4c", 0.4388, 0.25, 0.1957], ["S", "8d", 0.005, 0.6645, 0.251], ["S", "8d", 0.0188, 0.6228, 0.7765], ["S", "8d", 0.0309, 0.5375, 0.2804], ["S", "8d", 0.2346, 0.5393, 0.6737], ["S", "8d", 0.2417, 0.1659, 0.1764], ["S", "8d", 0.2434, 0.6213, 0.1479]]}}, "notes_on_the_results": {"notes": ["The electrons did not reach self-consistency."]}, "run_times": {"this_calculation": ["The learned potential PET-MAD, first guess at the structure, which DFT may not use (104 atoms): 31 s on 4 vCPUs (AMD EPYC).", "ABINIT, r²SCAN single point, with its SCF unconverged, 2 runs (104 atoms, 4 k-points, spin-polarised, light settings): 5.0 to 5.2 h each on 32 vCPUs.", "ABINIT, check of an input that wasn't run, unfinished, 2 runs: 1 to 2 s each on 16 vCPUs.", "ABINIT, r²SCAN single point (104 atoms, 4 k-points, spin-polarised, light settings): 2.2 h on 16 vCPUs (Intel Xeon).", "The learned potential PET-OMat, finite-difference Hessian to precondition DFT's relaxation (104 atoms): 32 s on 4 vCPUs (AMD EPYC).", "ABINIT, r²SCAN relaxation, with its SCF unconverged (104 atoms, 4 k-points): 3.0 h on 32 vCPUs (AMD EPYC).", "ABINIT, r²SCAN relaxation, unfinished (104 atoms, 4 k-points): 3.4 h on 16 vCPUs (Intel Xeon).", "Together these used 513 vCPU-hours."]}}